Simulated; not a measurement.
{"material": "WNi₄ on GaN(10-10)", "family": "contacts to nitride semiconductors", "design": {"semiconductor": "GaN", "face": "(10-10)", "contact": "WNi4"}, "name": "WNi₄ on GaN(10-10)", "semiconductor": "GaN", "semiconductor_face": "(10-10)", "contact": "WNi4", "contact_structure": "relaxed from COD 1523560", "contact_space_group": "I4/m", "spin": "none, so any magnetic order is left out", "terminating_element": null, "segregated_element": null, "method": "Periodic cells of alternating semiconductor and contact, each with two interfaces and its own orientation of the contact, which takes the strain. The learned potential PET-MAD chose each cell's endings and arrangement. Our DFT code then relaxed all but the semiconductor's middle in r²SCAN (PAW, 480 eV). A barrier joins r²SCAN's Fermi level to the bulk's HSE06 band edges through the electrostatic potential in that middle, with spin–orbit coupling in the valence edge. It and the interface energy are means of the cell's two interfaces. The interface energy is against the bulk semiconductor and the strained contact, whose strain energy is the learned potential's, at the chemical potentials given, which are in the middle of any range that is left free, and against the pure element for any added atoms. That with no reservoir has each cell at the potentials that favour it least, of those that the two crystals allow. A relaxation has settled once its forces are under 0.12 eV/Å and the next step promises under 0.03 eV, or once they are under 0.35 eV/Å and two steps have gained under 0.03 eV.", "check_against_measurements": {"summary": "This method failed its comparison with measurements on such contacts. Against published electron barriers of 13 contacts on GaN and AlN, it was 1.16 eV off (root mean square), though studies of n-type and p-type layers differ by more than that among themselves. Within one study, the difference between two contacts was 1.00 eV off, which is worse than the 0.42 eV of predicting none. AlGaN₂, BN, most compounds and interface energies are unchecked. That comparison came before the search was made to favour stoichiometric faces, and a rerun of most of its cases was still worse than predicting none. The calculated gaps of GaN and AlN are 3.15 and 5.61 eV, against a measured 3.43 (Liu et al., MRS Proceedings) and 6.02 (Physical Review B 82, 075208, 2010). So these values are this method's, and aren't known to be a real contact's.", "properties": {}}, "notes": ["with one cell, the barrier is that of the arrangement found, and another search could give a different one", "every interface is clean and at 0 K; the search lets the outer 3 to 4 Å of each crystal mix, which for a reactive metal can take up most or all of the contact, as that may be only 11 Å thick", "the search is short and can miss the lowest arrangement, and the barriers have no image lowering or band bending", "the k-mesh is shifted to leave out the zone's centre, so states at a band's very edge aren't sampled; a negative barrier means that the Fermi level lies in the band, and its size is rough", "VASP supplied the band edges' small steps from the k-mesh to the true extrema, and the spin–orbit shift", "in choosing the cells, any more or less N than a stoichiometric face has was priced at whichever end of the semiconductor's range of chemical potentials favours it least"], "electron_barrier_eV": 1.23, "hole_barrier_eV": 1.92, "hse06_band_gap_eV": 3.15, "interface_energy_J_per_m2": 2.49, "interface_energy_with_no_reservoir_J_per_m2": 2.51, "values_are": "means over the cells", "cells_without_a_result": 0, "barrier_standard_error_eV": 0.27, "barrier_standard_error_is": "from the 0.27 eV by which such a contact's cells usually scatter", "chemical_potentials_against_the_elements_eV": {"Ga": -0.65, "N": -0.65, "W": -0.15, "Ni": -0.04}, "cells": [{"contact_face": "(110)", "contact_strains_percent": [0.2, -6.4], "area_angstrom2": 66.2, "formula": "Ga64N64Ni66W15", "electron_barrier_eV": 1.23, "hole_barrier_eV": 1.92, "interface_energy_J_per_m2": 2.49, "rough_electron_barriers_at_the_semiconductors_upper_and_lower_faces_from_the_field_in_its_middle_eV": [1.16, 1.29], "k_mesh": [4, 4, 1], "largest_force_eV_per_angstrom": 0.061, "relaxation_settled": true, "thickest_mixed_layer_angstrom": 0.0, "contact_atoms": 81, "contact_atoms_over_3.6_angstrom_from_the_semiconductors": 55, "structure_from_the_learned_potential": {"lattice_angstrom": [[6.377, 0.0, 0.0], [0.0, 10.388, 0.0], [1.569, 1.336, 35.988]], "species": ["W", "W", "W", "W", "W", "Ni", "Ni", "Ni", "Ni", "Ni", "Ni", "Ni", "Ni", "Ni", "Ni", "Ni", "Ni", "Ni", "Ga", "Ga", "N", "N", "Ga", "Ga", "N", "N", "N", "Ga", "N", "Ga", "N", "N", "Ga", "Ga", "Ga", "Ga", "Ga", "N", "N", "Ga", "N", "N", "N", "N", "N", "Ga", "Ga", "N", "Ga", "Ga", "Ga", "N", "Ga", "N", "Ga", "N", "Ga", "N", "Ga", "N", "Ga", "N", "Ga", "N", "Ga", "N", "Ga", "N", "Ga", "N", "Ga", "N", "Ga", "N", "Ga", "N", "Ga", "N", "Ga", "N", "Ga", "N", "Ga", "N", "Ga", "N", "Ga", "N", "Ga", "N", "Ga", "N", "Ga", "N", "Ga", "N", "Ga", "N", "Ga", "N", "Ga", "N", "Ga", "N", "Ga", "N", "Ga", "N", "Ga", "N", "Ga", "N", "Ga", "N", "Ga", "Ga", "Ga", "Ga", "N", "N", "N", "N", "N", "N", "Ga", "Ga", "N", "N", "Ga", "Ga", "Ga", "Ga", "Ga", "N", "N", "Ga", "N", "N", "N", "Ga", "N", "N", "Ga", "Ga", "Ga", "N", "Ni", "Ni", "Ni", "Ni", "Ni", "Ni", "Ni", "Ni", "Ni", "Ni", "Ni", "Ni", "Ni", "W", "W", "W", "W", "W", "Ni", "Ni", "Ni", "Ni", "Ni", "Ni", "Ni", "Ni", "Ni", "Ni", "Ni", "Ni", "Ni", "Ni", "Ni", "Ni", "Ni", "Ni", "Ni", "Ni", "W", "W", "W", "W", "W", "Ni", "Ni", "Ni", "Ni", "Ni", "Ni", "Ni", "Ni", "Ni", "Ni", "Ni", "Ni", "Ni", "Ni", "Ni", "Ni", "Ni", "Ni", "Ni", "Ni"], "cartesian_positions_angstrom": [[0.392, 4.635, -13.88], [1.67, 8.804, -13.831], [2.936, 2.653, -13.81], [4.13, 6.787, -13.812], [5.526, 0.465, -13.798], [5.276, 2.816, -13.04], [0.164, 6.864, -13.042], [3.935, 9.086, -12.964], [1.514, 0.659, -12.915], [2.522, 5.097, -12.824], [4.942, 5.084, -12.34], [3.765, 0.986, -12.188], [6.351, 9.159, -12.126], [1.212, 3.011, -12.045], [2.201, 7.493, -11.847], [4.807, 7.326, -11.5], [6.073, 1.181, -11.495], [3.555, 3.366, -11.471], [1.598, 10.362, -10.317], [1.645, 5.257, -10.243], [1.635, 8.402, -10.204], [1.642, 3.292, -10.183], [4.71, 10.332, -10.075], [4.8, 5.263, -9.991], [4.793, 8.433, -9.984], [4.744, 3.308, -9.955], [0.014, 0.668, -9.259], [0.014, 2.632, -9.233], [3.111, 0.615, -9.212], [0.073, 7.787, -9.21], [0.089, 5.837, -9.193], [3.16, 5.855, -9.146], [3.17, 7.789, -9.157], [3.161, 2.554, -9.122], [0.006, 10.39, -7.383], [0.033, 5.189, -7.35], [3.158, 10.372, -7.346], [0.024, 8.436, -7.366], [0.012, 3.234, -7.371], [3.175, 5.185, -7.329], [3.181, 8.432, -7.326], [3.163, 3.228, -7.318], [4.776, 0.637, -6.471], [4.796, 5.828, -6.453], [1.578, 0.642, -6.438], [4.797, 7.79, -6.448], [4.787, 2.597, -6.444], [1.598, 5.837, -6.411], [1.594, 7.791, -6.414], [1.577, 2.592, -6.412], [4.784, 0.002, -4.608], [4.785, 8.431, -4.609], [4.786, 5.196, -4.602], [4.784, 3.236, -4.608], [1.591, -0.0, -4.592], [1.593, 8.436, -4.589], [1.594, 5.193, -4.582], [1.59, 3.238, -4.589], [3.188, 7.792, -3.682], [3.188, 5.836, -3.682], [3.188, 2.599, -3.682], [3.188, 0.642, -3.682], [6.377, 7.792, -3.682], [6.377, 5.836, -3.682], [6.377, 2.599, -3.682], [6.377, 0.642, -3.682], [6.377, 0.002, -1.841], [6.377, 8.433, -1.841], [6.377, 5.196, -1.841], [6.377, 3.239, -1.841], [3.188, 0.002, -1.841], [3.188, 8.433, -1.841], [3.188, 5.196, -1.841], [3.188, 3.239, -1.841], [4.783, 7.792, -0.92], [4.783, 5.836, -0.92], [4.783, 2.599, -0.92], [4.783, 0.642, -0.92], [1.594, 7.792, -0.92], [1.594, 5.836, -0.92], [1.594, 2.599, -0.92], [1.594, 0.642, -0.92], [1.594, 0.002, 0.92], [1.594, 8.433, 0.92], [1.594, 5.196, 0.92], [1.594, 3.239, 0.92], [4.783, 0.002, 0.92], [4.783, 8.433, 0.92], [4.783, 5.196, 0.92], [4.783, 3.239, 0.92], [6.377, 7.792, 1.841], [6.377, 5.836, 1.841], [6.377, 2.599, 1.841], [6.377, 0.642, 1.841], [3.188, 7.792, 1.841], [3.188, 5.836, 1.841], [3.188, 2.599, 1.841], [3.188, 0.642, 1.841], [3.188, 0.002, 3.682], [3.188, 8.433, 3.682], [3.188, 5.196, 3.682], [3.188, 3.239, 3.682], [6.377, 0.002, 3.682], [6.377, 8.433, 3.682], [6.377, 5.196, 3.682], [6.377, 3.239, 3.682], [1.593, 7.792, 4.596], [1.59, 5.835, 4.599], [1.596, 2.603, 4.607], [1.599, 0.643, 4.613], [4.782, 7.795, 4.581], [4.781, 5.84, 4.576], [4.782, 2.599, 4.6], [4.786, 0.644, 4.608], [4.771, 5.183, 6.39], [1.574, 5.199, 6.436], [4.805, 10.404, 6.441], [1.619, 10.388, 6.444], [4.775, 8.455, 6.414], [1.586, 8.434, 6.447], [4.781, 3.227, 6.452], [1.599, 3.24, 6.462], [3.194, 5.839, 7.299], [6.331, 5.837, 7.316], [6.34, 7.781, 7.325], [3.201, 7.792, 7.324], [0.038, 0.647, 7.384], [3.213, 0.656, 7.389], [0.005, 2.606, 7.38], [3.191, 2.608, 7.39], [3.209, 5.202, 9.128], [6.243, 5.222, 9.17], [0.054, 10.338, 9.178], [6.302, 8.422, 9.173], [3.214, 8.474, 9.17], [3.309, 10.429, 9.211], [6.346, 3.268, 9.211], [3.205, 3.232, 9.257], [1.556, 5.895, 9.803], [1.563, 7.779, 9.926], [4.697, 5.87, 10.149], [4.909, 0.602, 10.203], [4.778, 2.631, 10.275], [4.737, 7.811, 10.288], [1.584, 2.922, 10.296], [1.701, 0.559, 10.321], [2.451, 9.437, 11.409], [0.105, 1.127, 11.435], [1.392, 5.288, 11.515], [3.934, 5.319, 11.88], [4.855, 9.758, 11.903], [2.369, 1.326, 12.064], [6.192, 3.549, 12.149], [1.12, 7.622, 12.27], [3.529, 7.747, 12.782], [2.216, 3.611, 12.91], [4.684, 1.675, 12.914], [0.823, 9.896, 13.054], [6.013, 5.814, 13.067], [3.218, 10.062, 13.751], [5.698, 8.113, 13.791], [2.022, 5.936, 13.783], [4.47, 3.93, 13.811], [0.632, 1.863, 13.801], [1.714, 8.246, 14.635], [2.964, 2.001, 14.572], [4.253, 6.243, 14.673], [5.471, 10.42, 14.657], [0.44, 4.137, 14.671], [0.182, 6.42, 15.479], [1.423, 0.157, 15.459], [2.713, 4.288, 15.514], [3.958, 8.491, 15.518], [5.241, 2.278, 15.512], [2.457, 6.6, 16.291], [3.701, 0.393, 16.275], [5.009, 4.554, 16.29], [6.268, 8.701, 16.258], [1.186, 2.444, 16.277], [0.919, 4.726, 17.14], [2.168, 8.887, 17.129], [3.466, 2.65, 17.149], [4.74, 6.816, 17.136], [6.006, 0.582, 17.123], [3.223, 4.948, 17.983], [4.483, 9.121, 17.97], [5.783, 2.879, 17.99], [0.66, 7.03, 17.969], [1.933, 0.797, 17.974], [2.957, 7.256, 18.809], [4.252, 1.031, 18.812], [5.532, 5.176, 18.824], [0.414, 9.332, 18.813], [1.712, 3.091, 18.841], [1.431, 5.356, 19.68], [2.696, 9.526, 19.668], [4.002, 3.293, 19.687], [5.241, 7.461, 19.651], [0.163, 1.216, 19.682], [3.73, 5.587, 20.436], [5.003, 9.766, 20.438], [6.297, 3.504, 20.494], [1.139, 7.645, 20.46], [2.478, 1.41, 20.465], [2.236, 3.654, 21.363], [3.451, 7.857, 21.265], [4.761, 1.657, 21.349], [5.971, 5.804, 21.295], [0.908, 9.906, 21.315]]}, "structure_relaxed_in_r2scan": {"lattice_angstrom": [[6.377, 0.0, 0.0], [0.0, 10.388, 0.0], [1.532, 1.305, 36.018]], "species": ["W", "W", "W", "W", "W", "Ni", "Ni", "Ni", "Ni", "Ni", "Ni", "Ni", "Ni", "Ni", "Ni", "Ni", "Ni", "Ni", "Ga", "Ga", "N", "N", "Ga", "Ga", "N", "N", "N", "Ga", "N", "Ga", "N", "N", "Ga", "Ga", "Ga", "Ga", "Ga", "N", "N", "Ga", "N", "N", "N", "N", "N", "Ga", "Ga", "N", "Ga", "Ga", "Ga", "N", "Ga", "N", "Ga", "N", "Ga", "N", "Ga", "N", "Ga", "N", "Ga", "N", "Ga", "N", "Ga", "N", "Ga", "N", "Ga", "N", "Ga", "N", "Ga", "N", "Ga", "N", "Ga", "N", "Ga", "N", "Ga", "N", "Ga", "N", "Ga", "N", "Ga", "N", "Ga", "N", "Ga", "N", "Ga", "N", "Ga", "N", "Ga", "N", "Ga", "N", "Ga", "N", "Ga", "N", "Ga", "N", "Ga", "N", "Ga", "N", "Ga", "N", "Ga", "Ga", "Ga", "Ga", "N", "N", "N", "N", "N", "N", "Ga", "Ga", "N", "N", "Ga", "Ga", "Ga", "Ga", "Ga", "N", "N", "Ga", "N", "N", "N", "Ga", "N", "N", "Ga", "Ga", "Ga", "N", "Ni", "Ni", "Ni", "Ni", "Ni", "Ni", "Ni", "Ni", "Ni", "Ni", "Ni", "Ni", "Ni", "W", "W", "W", "W", "W", "Ni", "Ni", "Ni", "Ni", "Ni", "Ni", "Ni", "Ni", "Ni", "Ni", "Ni", "Ni", "Ni", "Ni", "Ni", "Ni", "Ni", "Ni", "Ni", "Ni", "W", "W", "W", "W", "W", "Ni", "Ni", "Ni", "Ni", "Ni", "Ni", "Ni", "Ni", "Ni", "Ni", "Ni", "Ni", "Ni", "Ni", "Ni", "Ni", "Ni", "Ni", "Ni", "Ni"], "cartesian_positions_angstrom": [[0.395, 4.657, -13.894], [1.676, 8.815, -13.874], [2.953, 2.661, -13.824], [4.143, 6.814, -13.842], [5.537, 0.502, -13.833], [5.291, 2.856, -13.039], [0.179, 6.87, -13.04], [3.918, 9.118, -12.974], [1.553, 0.637, -12.876], [2.493, 5.14, -12.759], [4.905, 5.114, -12.36], [3.791, 1.0, -12.199], [6.335, 9.181, -12.196], [1.237, 3.018, -12.046], [2.168, 7.528, -11.824], [4.815, 7.369, -11.527], [6.081, 1.188, -11.539], [3.574, 3.374, -11.459], [1.588, 10.364, -10.332], [1.667, 5.261, -10.254], [1.648, 8.412, -10.162], [1.618, 3.298, -10.167], [4.722, 10.347, -10.089], [4.813, 5.266, -10.019], [4.798, 8.44, -9.989], [4.724, 3.305, -9.94], [0.011, 0.67, -9.238], [0.004, 2.631, -9.237], [3.11, 0.617, -9.213], [0.078, 7.794, -9.211], [0.096, 5.844, -9.199], [3.183, 5.857, -9.14], [3.184, 7.796, -9.155], [3.138, 2.55, -9.124], [0.004, 10.392, -7.383], [0.035, 5.19, -7.36], [3.158, 10.374, -7.354], [0.022, 8.438, -7.362], [0.008, 3.237, -7.369], [3.18, 5.185, -7.333], [3.184, 8.435, -7.321], [3.158, 3.229, -7.317], [4.775, 0.639, -6.466], [4.8, 5.83, -6.452], [1.578, 0.641, -6.434], [4.798, 7.79, -6.446], [4.784, 2.596, -6.449], [1.6, 5.838, -6.412], [1.595, 7.79, -6.418], [1.572, 2.591, -6.415], [4.783, 0.001, -4.61], [4.786, 8.432, -4.604], [4.786, 5.196, -4.604], [4.784, 3.236, -4.607], [1.591, -0.001, -4.593], [1.593, 8.435, -4.587], [1.593, 5.193, -4.585], [1.59, 3.239, -4.587], [3.188, 7.792, -3.682], [3.188, 5.836, -3.682], [3.188, 2.599, -3.682], [3.188, 0.642, -3.682], [6.377, 7.792, -3.682], [6.377, 5.836, -3.682], [6.377, 2.599, -3.682], [6.377, 0.642, -3.682], [6.377, 0.002, -1.841], [6.377, 8.433, -1.841], [6.377, 5.196, -1.841], [6.377, 3.239, -1.841], [3.188, 0.002, -1.841], [3.188, 8.433, -1.841], [3.188, 5.196, -1.841], [3.188, 3.239, -1.841], [4.783, 7.792, -0.92], [4.783, 5.836, -0.92], [4.783, 2.599, -0.92], [4.783, 0.642, -0.92], [1.594, 7.792, -0.92], [1.594, 5.836, -0.92], [1.594, 2.599, -0.92], [1.594, 0.642, -0.92], [1.594, 0.002, 0.92], [1.594, 8.433, 0.92], [1.594, 5.196, 0.92], [1.594, 3.239, 0.92], [4.783, 0.002, 0.92], [4.783, 8.433, 0.92], [4.783, 5.196, 0.92], [4.783, 3.239, 0.92], [6.377, 7.792, 1.841], [6.377, 5.836, 1.841], [6.377, 2.599, 1.841], [6.377, 0.642, 1.841], [3.188, 7.792, 1.841], [3.188, 5.836, 1.841], [3.188, 2.599, 1.841], [3.188, 0.642, 1.841], [3.188, 0.002, 3.682], [3.188, 8.433, 3.682], [3.188, 5.196, 3.682], [3.188, 3.239, 3.682], [6.377, 0.002, 3.682], [6.377, 8.433, 3.682], [6.377, 5.196, 3.682], [6.377, 3.239, 3.682], [1.592, 7.79, 4.596], [1.591, 5.834, 4.599], [1.597, 2.602, 4.609], [1.6, 0.643, 4.609], [4.782, 7.794, 4.582], [4.782, 5.84, 4.574], [4.782, 2.596, 4.602], [4.787, 0.642, 4.609], [4.776, 5.178, 6.392], [1.579, 5.195, 6.44], [4.809, 10.399, 6.446], [1.625, 10.384, 6.443], [4.778, 8.45, 6.41], [1.587, 8.43, 6.44], [4.788, 3.224, 6.449], [1.607, 3.238, 6.459], [3.2, 5.831, 7.297], [6.336, 5.835, 7.315], [6.344, 7.778, 7.329], [3.201, 7.784, 7.321], [0.047, 0.645, 7.375], [3.216, 0.654, 7.386], [0.014, 2.604, 7.382], [3.197, 2.605, 7.398], [3.226, 5.198, 9.135], [6.244, 5.23, 9.174], [0.069, 10.329, 9.177], [6.309, 8.415, 9.17], [3.208, 8.464, 9.142], [3.309, 10.417, 9.213], [6.36, 3.279, 9.197], [3.221, 3.229, 9.263], [1.572, 5.885, 9.796], [1.569, 7.774, 9.945], [4.698, 5.884, 10.147], [4.921, 0.585, 10.161], [4.804, 2.6, 10.266], [4.722, 7.828, 10.285], [1.59, 2.956, 10.324], [1.708, 0.517, 10.33], [2.469, 9.46, 11.427], [0.107, 1.156, 11.423], [1.334, 5.314, 11.504], [3.913, 5.393, 11.914], [4.886, 9.728, 11.932], [2.335, 1.322, 12.081], [6.156, 3.562, 12.156], [1.141, 7.636, 12.283], [3.537, 7.775, 12.793], [2.194, 3.623, 12.864], [4.658, 1.712, 12.872], [0.811, 9.9, 13.059], [6.007, 5.835, 13.081], [3.216, 10.092, 13.774], [5.707, 8.132, 13.821], [2.02, 5.941, 13.788], [4.457, 3.952, 13.829], [0.602, 1.872, 13.816], [1.713, 8.244, 14.635], [2.936, 2.021, 14.557], [4.248, 6.268, 14.676], [5.455, 10.443, 14.65], [0.43, 4.145, 14.653], [0.182, 6.422, 15.49], [1.417, 0.17, 15.455], [2.7, 4.303, 15.51], [3.948, 8.509, 15.517], [5.212, 2.291, 15.504], [2.455, 6.614, 16.314], [3.69, 0.413, 16.298], [5.007, 4.572, 16.299], [6.264, 8.715, 16.276], [1.173, 2.463, 16.295], [0.911, 4.737, 17.153], [2.161, 8.901, 17.139], [3.45, 2.667, 17.154], [4.733, 6.826, 17.134], [5.998, 0.595, 17.119], [3.211, 4.953, 17.999], [4.469, 9.126, 17.978], [5.765, 2.885, 17.998], [0.651, 7.035, 17.987], [1.915, 0.805, 17.986], [2.939, 7.253, 18.831], [4.226, 1.027, 18.82], [5.509, 5.178, 18.839], [0.392, 9.33, 18.825], [1.687, 3.09, 18.857], [1.412, 5.351, 19.687], [2.677, 9.522, 19.67], [3.981, 3.289, 19.68], [5.222, 7.46, 19.647], [0.137, 1.214, 19.678], [3.708, 5.569, 20.474], [4.982, 9.769, 20.459], [6.284, 3.512, 20.521], [1.122, 7.646, 20.488], [2.456, 1.41, 20.497], [2.23, 3.643, 21.411], [3.438, 7.831, 21.291], [4.741, 1.665, 21.355], [5.944, 5.804, 21.316], [0.88, 9.904, 21.338]]}}], "run_times": ["structure search with the learned potential PET-MAD (209 atoms): 1,630 s on 16 vCPUs (AMD EPYC).", "r²SCAN relaxation in our DFT code (209 atoms): 345 s on 16 vCPUs (AMD EPYC).", "r²SCAN single point in our DFT code (209 atoms): 1,106 s on 60 vCPUs (Intel Xeon)."]}